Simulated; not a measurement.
{"formula": "KAlGeO4", "space_group": "P6_3", "property": "orbital make-up of the electronic states", "method": {"name": "r²SCAN, with Löwdin's projections of the states", "program": "our DFT code", "known_error": "In our tests on 61 crystals, our DFT code and VASP agreed within 0.05 eV on a centre and 1 point on a share nine times in ten, but another choice of orbitals often changes a share by 10 to 60% of itself, and typically moves a centre by 0.1 eV, or by 0.3 for an early metal's d and 0.7 for a metal's p."}, "notes": ["Our DFT code projects the states on free atoms' orbitals, made orthogonal by Löwdin's method, and our own script averages over energy, so counts and shares are approximate.", "A shell's centre is the mean energy of the middle 80% of its filled states, over all its element's atoms, and its marks are the means around their 10% and 90% points. Its count includes its share of the bonds, so a formally empty shell has one too.", "What a shell has below the lowest energy that is counted, as in the 2s bands of N, O and F, is left out, so its count can be short.", "Energies are from the valence-band top, and states are counted down to −12 eV, or −17 for K 3p and Ge 4s. A shell may have gaps between its marks, so its centre is a mean and needn't be a level. Weight in a distant band can pull a mark far out, and the centre too.", "The shares of the highest filled and the lowest empty state are means over any states that are degenerate with them. Those within 0.3 eV can differ, since a flatter band nearby can outweigh that state.", "The remaining notes are on the crystal's structure and ground state.", "The gap in r²SCAN is typically 20 to 30% too narrow, by our tests."], "caution": "Some of these results are doubtful; see the notes after them.", "values": {"filled_shells": {"K 3p": {"electrons_per_atom": 6.0, "centre_eV": -11.2, "lower_mark_eV": -11.3, "upper_mark_eV": -11.1}, "Al 3p": {"electrons_per_atom": 0.7, "centre_eV": -2.98, "lower_mark_eV": -5.7, "upper_mark_eV": -1.3}, "Ge 4s": {"electrons_per_atom": 0.5, "centre_eV": -7.04, "lower_mark_eV": -7.4, "upper_mark_eV": -6.0}, "Ge 4p": {"electrons_per_atom": 1.0, "centre_eV": -3.81, "lower_mark_eV": -4.9, "upper_mark_eV": -1.8}, "O 2p": {"electrons_per_atom": 5.2, "centre_eV": -1.95, "lower_mark_eV": -5.1, "upper_mark_eV": -0.4}}, "shares_within_0.3_eV_of_the_valence_band_top_percent": {"O 2p": 98, "the rest": 1}, "shares_within_0.3_eV_of_the_conduction_band_bottom_percent": {"Ge 4s": 9, "O 2p": 7, "Al 3p": 1, "Ge 4p": 1, "the rest": 83}, "shares_of_the_highest_filled_state_percent": {"O 2p": 99, "the rest": 1}, "shares_of_the_lowest_empty_state_percent": {"Ge 4s": 8, "O 2p": 5, "the rest": 87}}, "structure": {"cell": {"a": 5.234, "c": 9.041}, "sites": [["K", "2a", 0, 0, 0], ["Al", "2b", "1/3", "2/3", 0.1897], ["Ge", "2b", "1/3", "2/3", 0.8061], ["O", "2b", "1/3", "2/3", 0.998], ["O", "6c", -0.0008, 0.3658, 0.2485]], "relaxed_in": "r²SCAN", "starting_structure": "a calculated one from the Open Quantum Materials Database"}, "ground_state": {"method": "r²SCAN", "program": "our DFT code", "energy_above_hull_meV_per_atom": 11, "magnetic_order": "none"}, "notes_on_the_results": {"notes": ["The highest energy at which K 3p holds most of the states is −11.10 eV, and the next band begins 3.35 eV above that.", "The rest of the states lies in shells that aren't named, such as most elements' outer s, or in no orbital, as between the atoms. At the conduction-band bottom it is so large that the named shells are a poor description. Most metals' empty p shells aren't projected on, so their neighbours' counts and shares take in part of that weight.", "The remaining notes are on the crystal's structure and ground state.", "The crystal lies 11 meV per atom above another structure of this formula, one from the Materials Project in space group P6_3 too but with its atoms arranged differently."]}, "run_times": {"this_property": ["Our DFT code, r²SCAN single point with density of states (14 atoms, 108 k-points, 864-point k-mesh for the density of states): 27 s on 16 vCPUs (Intel Xeon)."]}}